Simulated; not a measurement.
{"formula": "Mg5ZnSn4", "space_group": "P4/mmm", "property": "orbital make-up of the electronic states", "method": {"name": "r²SCAN, with Löwdin's projections of the states", "program": "our DFT code", "known_error": "In our tests on 61 crystals, our DFT code and VASP agreed within 0.05 eV on a centre and 1 point on a share nine times in ten, but another choice of orbitals often changes a share by 10 to 60% of itself, and typically moves a centre by 0.1 eV, or by 0.3 for an early metal's d and 0.7 for a metal's p."}, "notes": ["Our DFT code projects the states on free atoms' orbitals, made orthogonal by Löwdin's method, and our own script averages over energy, so counts and shares are approximate.", "A shell's centre is the mean energy of the middle 80% of its filled states, over all its element's atoms, and its marks are the means around their 10% and 90% points. Its count includes its share of the bonds, so a formally empty shell has one too.", "In our tests against measurement (in arXiv:1505.05245 and arXiv:2007.11150), r²SCAN put the d states of Zn and Cd 1.6 to 3.2 eV too high.", "Energies are from the Fermi level, and states are counted down to −17 eV. A shell may have gaps between its marks, so its centre is a mean and needn't be a level. Weight in a distant band can pull a mark far out, and the centre too.", "Densities of states are of both spins, and are converged to about 5%, except beside narrow peaks and in dips. Those at the Fermi level are averaged over about 0.1 eV, so beside a steep edge they take in its tail.", "These states are calculated without spin–orbit coupling, which would split Sn 5p.", "The remaining notes are on the crystal's structure and ground state.", "r²SCAN puts grey tin, the reference for Sn, about 0.1 eV per atom too far below white tin, the metal (against the real difference in Mehl et al., arXiv:2010.07168). So a metal's formation energy can be about 0.1 eV too high for each Sn atom, as our fit to measured intermetallics also finds, with a wide scatter. That changes its energy above the hull only where elemental Sn is a competing phase."], "caution": "Some of these results are doubtful; see the notes after them.", "structure": {"cell": {"a": 3.63, "c": 17.055}, "sites": [["Mg", "1a", 0, 0, 0], ["Mg", "2g", 0, 0, 0.2099], ["Mg", "2g", 0, 0, 0.4136], ["Zn", "1d", 0.5, 0.5, 0.5], ["Sn", "2h", 0.5, 0.5, 0.1045], ["Sn", "2h", 0.5, 0.5, 0.3135]], "relaxed_in": "r²SCAN", "starting_structure": "a calculated one from the Alexandria database"}, "values": {"filled_shells": {"Zn 3d": {"electrons_per_atom": 10.0, "centre_eV": -7.53, "lower_mark_eV": -7.6, "upper_mark_eV": -7.4}, "Sn 5s": {"electrons_per_atom": 1.8, "centre_eV": -7.18, "lower_mark_eV": -9.6, "upper_mark_eV": -2.2}, "Sn 5p": {"electrons_per_atom": 3.4, "centre_eV": -3.01, "lower_mark_eV": -6.5, "upper_mark_eV": -0.7}}, "states_at_the_fermi_level_per_eV_per_atom": 0.41, "mean_states_per_eV_per_atom_in_ranges_from_the_fermi_level": {"−1.5 to 0 eV": 0.37, "−0.3 to 0 eV": 0.4, "0 to 0.3 eV": 0.42, "0 to 1.5 eV": 0.45}, "shares_at_the_fermi_level_percent": {"Sn 5p": 52, "Sn 5s": 6, "the rest": 42}, "states_at_the_fermi_level_per_eV_per_atom_of_its_element": {"Zn 3d": 0.006, "Sn 5s": 0.065, "Sn 5p": 0.53}}, "ground_state": {"method": "r²SCAN", "program": "our DFT code", "energy_above_hull_meV_per_atom": 167, "magnetic_order": "none"}, "notes_on_the_results": {"notes": ["Within 1.5 eV of the Fermi level the density of states, per eV and atom and averaged over about 0.1 eV, is highest (0.53) at +1.30 eV. Within 1.5 eV of the Fermi level it is lowest (0.32) at −1.25 eV.", "The rest of the states lies in shells that aren't named, such as most elements' outer s, or in no orbital, as between the atoms. At the Fermi level it is so large that the named shells are a poor description. Most metals' empty p shells aren't projected on, so their neighbours' counts and shares take in part of that weight.", "The remaining notes are on the crystal's structure and ground state.", "Started from a learned potential's guess instead, DFT relaxes the crystal into another form, with space group P4/mmm and 22.28 Å³ per atom, which is 32 meV per atom lower, and which the energy above the hull doesn't count."]}, "run_times": {"this_property": ["Our DFT code, r²SCAN single point with density of states (10 atoms, 300 k-points, 1,296-point k-mesh for the density of states): 28 s on 16 vCPUs (Intel Xeon)."]}}